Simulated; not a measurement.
{"material": "amorphous SiO₂/largely crystalline HfO₂ with an oxide layer of 75% Pa and 25% In", "family": "dipole layers between amorphous silica and largely crystalline hafnia", "design": {"dopant": "In", "codopant": "Pa", "share": 75}, "added_cations_1e14_per_cm2": {"In": 1.81, "Pa": 5.44}, "method": "Learned potentials made this structure. NEP89 quenched the two films, and PET-MAD relaxed them, and then, with every mass set to 25 u, melted the middle of the stack at 5000 K, held it at 3200 K for 4.5 ps, cooled it to 1400 K in 9 ps and then to 100 K, and relaxed it. r²SCAN at 500 eV (PAW, Γ point, dipole correction) then relaxed it for up to 12 steps, towards 0.12 eV/Å. Atoms tagged 0 stayed where the potentials put them, and those tagged 2 moved as one body. The undoped stacks' and crystalline oxides' values were calculated beforehand in the DFT code, with the same PAW files. A threshold shift is the vacuum step of a blank, which is the same stack with a layer of HfO₂, less this stack's.", "check_against_measurements": "This method missed its check: for six elements, differences between mean shifts were 0.32 V off, where 0.25 was allowed and predicting no change gives 0.44. That supports a large change's direction, and not its size. The other quantities are unchecked. No measured shift was compared for In. No measured shift was compared for Pa.", "limits": "There is no silicon channel, gate metal or fixed charge, and the layer was put at the interface by hand. The potentials have no explicit long-range electrostatics. PET-MAD's energies favour large dipoles more than r²SCAN's do, so it probably exaggerates differences between layers. The slab's free faces can set its gap. The melt's height is fixed by an assumed volume for each oxide, which the added thickness mostly repeats.", "note": "This is one small glass. Its step scatters from glass to glass by 0.6 to 1.2 V, depending on the layer, so only the mean of many is a prediction. A state's shares are as the DFT code divides it among the atoms, and another division would give other shares.", "zero_of_the_shifts": "The blank only adds HfO₂ to HfO₂, which should shift nothing, yet its vacuum step lies 0.26 ± 0.05 V from that of the stack with no layer, for an unknown cause. So the zero of these shifts is unsure by about that much, and those from the blank were mostly more negative than the measured ones. This layer's mean shift is negative from the blank and positive from the stack with no layer, so the calculation doesn't show which way it moves a threshold.", "threshold_shift_of_all_cells_V": {"mean": -0.176, "standard_error": 0.06, "cells": 127, "mean_from_the_stack_with_no_layer": 0.085}, "r2SCAN": {"vacuum_step_hafnia_less_silica_eV": -0.81, "slab_gap_eV": 2.316, "highest_filled_state_shares": {"O": 0.95, "Si": 0.0, "Hf": 0.05, "Pa": 0.0, "In": 0.0}, "lowest_empty_state_shares": {"O": 0.09, "Si": 0.0, "Hf": 0.0, "Pa": 0.91, "In": 0.0}, "threshold_shift_V": -0.529, "largest_force_left_eV_per_angstrom": 0.282, "dopants": {"In": {"effective_coordination_number": 4.3, "oxygen_bond_angstrom": 2.08, "share_of_its_oxygens_on_Si": 0.89, "share_of_its_oxygens_on_Hf": 0.11}, "Pa": {"effective_coordination_number": 5.29, "oxygen_bond_angstrom": 2.184, "share_of_its_oxygens_on_Si": 0.48, "share_of_its_oxygens_on_Hf": 0.55}}, "Si_O_Si_bridges": 38, "oxygens_on_one_Si": 21, "O_O_bonds": 0}, "structure_from_the_learned_potentials": {"cell_angstrom": [10.5, 10.5, 30.0], "elements": "O Si O O O O Si O O O Si O O O Si O O Si O Si O Si O O O Si O Si Si O Si Si O O O O Si O O O O O Si O O O O O Si Si Si Si O O O O O O O O Si O O Si Si Si O O Si O Si O Hf O O O Hf Hf Hf O O O Hf Hf O O O Hf Hf O O Hf O O O O Hf O O Hf Hf Hf O O O O O O Hf O Hf O O O O O Hf O Hf Hf O Hf O Hf O O O O O O Hf O Hf O O O O O Hf Hf O O O O O O O Pa In Pa O O O Pa Pa Pa O O O O O In O O O O Pa O O O", "tags": "10101111011001011011101010001011110111000010000100101010010000010110110022222221112212211212111112211222112221112121212121212121221122121211121111111111111111111111111111", "positions_angstrom": [[7.67, 0.06, 13.687], [9.276, 6.598, 8.945], [1.475, 10.126, 10.538], [2.996, 5.014, 5.228], [9.016, 2.945, 10.419], [8.686, 7.906, 12.654], [5.546, 4.742, 13.939], [0.558, 7.755, 14.17], [1.563, 6.036, 6.959], [8.773, 6.311, 10.431], [0.246, 0.414, 11.23], [9.256, 2.443, 7.513], [2.486, 1.594, 8.953], [2.128, 5.441, 14.242], [8.118, 1.306, 7.402], [9.39, 0.354, 10.301], [2.845, 2.449, 13.335], [5.619, 5.34, 8.499], [3.669, 1.013, 11.176], [2.827, 0.365, 9.971], [4.562, 5.206, 12.693], [3.418, 9.474, 7.482], [3.018, 10.363, 13.458], [8.483, 7.932, 8.427], [5.834, 9.869, 17.504], [4.455, 5.193, 5.931], [5.246, 6.572, 5.569], [1.819, 4.564, 6.296], [6.395, 10.305, 15.965], [4.248, 5.209, 7.589], [7.286, 6.382, 16.004], [0.181, 3.289, 10.34], [6.564, 1.405, 16.002], [0.728, 4.554, 11.16], [0.328, 7.123, 8.892], [4.072, 7.405, 11.538], [1.752, 6.965, 14.837], [0.761, 1.981, 11.122], [0.644, 3.569, 8.8], [4.739, 2.2, 7.645], [10.146, 8.079, 6.518], [4.772, 8.794, 6.906], [8.23, 6.52, 11.942], [6.522, 4.073, 7.98], [7.016, 1.912, 6.368], [3.622, 9.763, 9.085], [6.17, 6.789, 8.027], [7.262, 1.388, 11.516], [5.922, 2.996, 6.889], [5.887, 7.631, 6.654], [8.204, 1.473, 10.206], [8.675, 8.676, 7.001], [0.164, 10.106, 15.751], [8.685, 10.321, 7.05], [10.414, 0.03, 12.762], [0.257, 4.085, 6.193], [2.465, 3.141, 6.817], [8.785, 5.236, 12.768], [2.119, 8.528, 7.335], [7.323, 1.287, 8.816], [10.026, 3.853, 7.646], [3.101, 0.407, 6.749], [5.366, 3.873, 5.629], [5.101, 6.197, 11.47], [0.922, 7.451, 7.398], [6.488, 0.352, 12.594], [5.281, 1.287, 13.198], [9.201, 5.213, 8.046], [3.695, 1.174, 12.812], [5.217, 5.363, 10.06], [3.167, 1.871, 7.497], [7.318, 8.254, 6.164], [9.669, 2.4, 23.242], [8.314, 9.404, 24.703], [3.063, 5.9, 24.713], [8.313, 5.9, 24.704], [9.681, 5.899, 23.236], [7.012, 4.147, 24.342], [9.681, 9.401, 23.234], [9.562, 6.27, 21.073], [7.111, 9.027, 20.072], [9.017, 10.245, 18.6], [1.767, 7.65, 24.342], [7.018, 7.65, 24.334], [3.829, 0.857, 18.981], [8.255, 0.664, 22.752], [5.864, 2.402, 24.77], [2.984, 4.676, 16.008], [7.754, 7.192, 20.727], [3.005, 4.142, 22.761], [1.852, 9.08, 20.651], [1.759, 0.652, 24.35], [6.364, 7.35, 17.015], [6.359, 5.981, 14.713], [4.143, 5.905, 21.2], [4.173, 5.878, 17.036], [7.606, 8.856, 18.094], [0.611, 2.4, 24.772], [5.534, 4.148, 22.958], [5.119, 2.213, 19.387], [2.701, 4.522, 20.563], [4.429, 5.9, 23.24], [0.285, 4.148, 22.959], [5.873, 5.905, 24.762], [1.812, 6.412, 20.438], [10.453, 1.724, 17.389], [3.018, 7.652, 22.758], [5.533, 0.654, 22.958], [4.417, 2.402, 23.249], [1.06, 4.468, 18.846], [2.763, 0.592, 20.624], [4.112, 4.143, 19.188], [5.874, 9.399, 24.764], [7.862, 9.567, 16.101], [5.544, 7.652, 22.946], [2.485, 9.606, 17.124], [7.012, 0.653, 24.341], [6.535, 3.721, 13.161], [4.428, 9.402, 23.242], [0.559, 9.992, 17.784], [3.055, 2.403, 24.73], [3.458, 7.77, 20.667], [8.256, 4.141, 22.753], [8.321, 0.384, 20.534], [0.622, 5.904, 24.766], [4.253, 9.549, 21.178], [3.063, 9.403, 24.714], [4.315, 2.255, 21.171], [0.285, 0.654, 22.959], [3.004, 0.664, 22.763], [5.662, 5.34, 18.317], [2.3, 2.834, 16.268], [1.76, 4.147, 24.349], [8.306, 2.402, 24.721], [8.641, 7.254, 18.868], [0.296, 7.651, 22.949], [6.919, 1.422, 19.648], [8.269, 7.652, 22.748], [0.265, 2.562, 19.325], [0.319, 7.794, 20.367], [9.548, 9.241, 21.136], [0.621, 9.398, 24.765], [1.122, 0.643, 19.317], [4.564, 4.094, 15.025], [1.832, 2.658, 20.637], [5.276, 9.479, 15.11], [6.096, 3.374, 17.934], [8.54, 3.232, 13.364], [4.233, 8.757, 13.085], [4.105, 8.41, 16.852], [5.868, 9.505, 12.048], [4.231, 7.755, 18.823], [8.767, 6.998, 15.813], [9.365, 9.157, 14.2], [7.984, 2.712, 16.964], [10.09, 5.619, 17.591], [10.352, 4.262, 16.235], [7.9, 3.859, 15.243], [9.092, 3.692, 18.531], [6.47, 5.951, 19.994], [9.182, 1.749, 15.06], [1.932, 4.108, 12.678], [0.185, 3.22, 13.66], [7.515, 5.251, 17.19], [0.461, 8.082, 18.395], [3.203, 7.738, 14.784], [0.72, 1.893, 15.339], [6.622, 6.544, 11.889], [1.57, 6.424, 16.388], [9.544, 1.978, 20.818]]}, "structure_after_r2SCAN": {"cell_angstrom": [10.5, 10.5, 30.0], "elements": "O Si O O O O Si O O O Si O O O Si O O Si O Si O Si O O O Si O Si Si O Si Si O O O O Si O O O O O Si O O O O O Si Si Si Si O O O O O O O O Si O O Si Si Si O O Si O Si O Hf O O O Hf Hf Hf O O O Hf Hf O O O Hf Hf O O Hf O O O O Hf O O Hf Hf Hf O O O O O O Hf O Hf O O O O O Hf O Hf Hf O Hf O Hf O O O O O O Hf O Hf O O O O O Hf Hf O O O O O O O Pa In Pa O O O Pa Pa Pa O O O O O In O O O O Pa O O O", "tags": "10101111011001011011101010001011110111000010000100101010010000010110110022222221112212211212111112211222112221112121212121212121221122121211121111111111111111111111111111", "positions_angstrom": [[7.428, -0.109, 13.884], [9.276, 6.598, 8.945], [1.477, 10.076, 10.476], [2.996, 5.014, 5.228], [9.013, 2.887, 10.43], [8.784, 7.796, 12.691], [5.721, 4.503, 13.836], [0.763, 7.492, 14.069], [1.563, 6.036, 6.959], [8.791, 6.288, 10.426], [0.235, 0.337, 11.155], [9.256, 2.443, 7.513], [2.486, 1.594, 8.953], [2.368, 5.22, 14.178], [8.118, 1.306, 7.402], [9.411, 0.307, 10.186], [2.785, 2.272, 13.394], [5.619, 5.34, 8.499], [3.625, 1.016, 11.176], [2.82, 0.354, 9.957], [4.697, 5.022, 12.654], [3.418, 9.474, 7.482], [3.045, 10.196, 13.408], [8.483, 7.932, 8.427], [6.114, 9.553, 17.181], [4.455, 5.193, 5.931], [5.246, 6.572, 5.569], [1.819, 4.564, 6.296], [6.755, 10.066, 15.497], [4.248, 5.209, 7.589], [7.547, 6.082, 15.869], [0.179, 3.244, 10.326], [6.882, 1.108, 16.082], [0.748, 4.488, 11.156], [0.328, 7.123, 8.892], [4.082, 7.249, 11.572], [1.942, 6.709, 14.801], [0.734, 1.915, 11.104], [0.644, 3.569, 8.8], [4.739, 2.2, 7.645], [10.146, 8.079, 6.518], [4.772, 8.794, 6.906], [8.274, 6.432, 11.948], [6.522, 4.073, 7.98], [7.016, 1.912, 6.368], [3.622, 9.763, 9.085], [6.17, 6.789, 8.027], [7.406, 1.225, 11.599], [5.922, 2.996, 6.889], [5.887, 7.631, 6.654], [8.215, 1.41, 10.2], [8.675, 8.676, 7.001], [0.444, 9.871, 15.635], [8.685, 10.321, 7.05], [10.36, -0.113, 12.658], [0.257, 4.085, 6.193], [2.465, 3.141, 6.817], [8.842, 5.14, 12.738], [2.119, 8.528, 7.335], [7.323, 1.287, 8.816], [10.026, 3.853, 7.646], [3.101, 0.407, 6.749], [5.366, 3.873, 5.629], [5.162, 6.091, 11.486], [0.922, 7.451, 7.398], [6.457, 0.26, 12.602], [5.256, 1.217, 13.176], [9.201, 5.213, 8.046], [3.675, 1.043, 12.811], [5.27, 5.304, 10.06], [3.167, 1.871, 7.497], [7.318, 8.254, 6.164], [9.915, 2.15, 23.056], [8.56, 9.154, 24.517], [3.31, 5.65, 24.527], [8.56, 5.65, 24.518], [9.928, 5.649, 23.05], [7.259, 3.898, 24.156], [9.928, 9.151, 23.048], [9.827, 6.038, 20.858], [7.348, 8.8, 19.892], [9.266, 9.965, 18.42], [2.013, 7.4, 24.157], [7.265, 7.401, 24.148], [4.137, 0.623, 18.78], [8.502, 0.414, 22.567], [6.11, 2.152, 24.585], [3.235, 4.456, 15.936], [8.019, 6.951, 20.537], [3.252, 3.892, 22.576], [2.156, 8.866, 20.421], [2.006, 0.402, 24.164], [6.635, 7.07, 16.857], [6.56, 5.72, 14.611], [4.403, 5.641, 21.018], [4.409, 5.726, 16.842], [7.817, 8.637, 17.918], [0.858, 2.15, 24.586], [5.781, 3.898, 22.772], [5.395, 2.001, 19.186], [2.937, 4.286, 20.396], [4.676, 5.65, 23.054], [0.532, 3.898, 22.774], [6.12, 5.655, 24.576], [2.096, 6.186, 20.279], [10.578, 1.485, 17.283], [3.264, 7.402, 22.572], [5.78, 0.404, 22.772], [4.664, 2.152, 23.063], [1.292, 4.252, 18.738], [3.064, 0.359, 20.428], [4.319, 3.94, 18.984], [6.121, 9.149, 24.578], [8.17, 9.224, 15.86], [5.791, 7.402, 22.76], [2.738, 9.173, 17.168], [7.259, 0.403, 24.155], [6.683, 3.54, 12.958], [4.675, 9.152, 23.056], [0.81, 9.698, 17.688], [3.302, 2.153, 24.545], [3.756, 7.512, 20.491], [8.503, 3.891, 22.568], [8.554, 0.137, 20.353], [0.869, 5.654, 24.581], [4.534, 9.297, 20.985], [3.309, 9.153, 24.528], [4.612, 2.001, 20.971], [0.532, 0.405, 22.773], [3.251, 0.414, 22.577], [5.861, 5.203, 18.232], [2.413, 2.691, 16.287], [2.007, 3.897, 24.163], [8.552, 2.152, 24.536], [8.773, 6.979, 18.631], [0.542, 7.401, 22.764], [7.242, 1.217, 19.311], [8.515, 7.402, 22.563], [0.524, 2.331, 19.188], [0.631, 7.568, 20.295], [9.796, 9.012, 20.947], [0.868, 9.148, 24.579], [1.418, 0.43, 19.116], [4.765, 3.809, 14.918], [2.101, 2.403, 20.478], [5.46, 9.169, 14.924], [6.296, 3.224, 17.766], [8.682, 3.105, 13.266], [4.324, 8.616, 13.072], [4.446, 8.156, 16.766], [5.852, 9.479, 11.915], [4.694, 7.342, 18.726], [9.037, 6.678, 15.662], [9.666, 8.921, 14.194], [8.173, 2.522, 16.936], [10.253, 5.373, 17.558], [10.354, 3.912, 16.197], [7.945, 3.551, 15.103], [9.314, 3.517, 18.517], [6.77, 5.635, 19.908], [9.379, 1.531, 14.873], [2.009, 3.965, 12.604], [0.29, 3.194, 13.652], [7.78, 4.978, 17.079], [0.61, 7.793, 18.309], [3.351, 7.531, 14.784], [0.848, 1.81, 15.284], [6.668, 6.512, 11.906], [1.664, 6.101, 16.309], [9.8, 1.694, 20.641]]}, "run_times": ["melt and quench of 2 cells with the learned potential PET-MAD, 64 runs (170 atoms): 4,447 to 6,312 s each on 4 vCPUs (AMD EPYC).", "r²SCAN relaxation, 128 runs (170 atoms): 335 to 3,341 s each on 16 vCPUs (AMD EPYC, Intel Xeon).", "HSE06 single point, 4 runs (170 atoms): 583 to 734 s each on 16 vCPUs (AMD EPYC)."]}